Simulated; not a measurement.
{"formula": "La2MnPt3Ga4", "space_group": "P-4m2", "property": "magnetic moments under pressure", "method": {"name": "r²SCAN, from cells of slightly less and more volume with the shape and atoms relaxed, at 0 K", "program": "dft", "known_error": "In our tests of r²SCAN on three strongly magnetic metals, the net moment's fall with pressure was within 12% of the measured one in two of them, but three times too small in YFe₂, and in 29 crystals whose d ln m/d ln V was 1 or more, another meta-GGA found no magnetic order in half, and typically differed by a factor of two in the rest."}, "notes": ["The values leave out spin–orbit coupling.", "The remaining notes are on the crystal's structure and ground state.", "r²SCAN can give a metal moments that are too large, or that the real one lacks, and can choose the wrong order."], "values": {"log_moment_slope_with_log_volume": 0.53, "hydrostatic_bulk_modulus_GPa": 113}, "structure": {"cell": {"a": 4.274, "c": 10.754}, "sites": [["La", "2g", 0, 0.5, 0.2557], ["Mn", "1a", 0, 0, 0], ["Pt", "1b", 0.5, 0.5, 0], ["Pt", "2g", 0, 0.5, 0.6297], ["Ga", "1c", 0.5, 0.5, 0.5], ["Ga", "1d", 0, 0, 0.5], ["Ga", "2g", 0, 0.5, 0.8645]], "relaxed_in": "r²SCAN", "starting_structure": "a calculated one from the Alexandria database"}, "ground_state": {"method": "r²SCAN", "program": "dft", "energy_above_hull_meV_per_atom": 23, "magnetic_order": "antiferromagnetic"}, "notes_on_the_results": {"notes": ["With 2% less and more volume (steps of 0.02 in ln V), and the shape and atoms relaxed, in the same magnetic order, the pressure changes by +2.35 and −2.15 GPa, which is a bulk modulus of 113 GPa. Each 1% of volume changes a by 0.38% and c by 0.24%.", "The integral of the spin density's size, which is 0.48 μB per atom, changes by −1.09% when squeezed and by +1.03% when stretched, so d ln m/d ln V is 0.53."]}, "run_times": {"this_property": ["r²SCAN relaxation in a fixed cell, 8 runs (20 atoms, 240 k-points, spin-polarised): from 79 s (2 steps) to 4.9 min (3 steps) on 16 vCPUs, summing to 25 min."]}}